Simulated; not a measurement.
{"formula": "CaNi3ZnC", "space_group": "P6/mmm", "property": "relaxed structure and formation energy", "method": {"name": "r²SCAN", "program": "dft", "known_error": "On alloys and other crystals with few anions or none in our tests, it missed measured formation enthalpies by 0.05 eV per atom and volumes by 1.5% on average. Its competing phases and elements may have used any of our builds. Put on one zero, their energies agreed within 0.13 meV per atom in nine of ten, but about one magnetic run in fifty ended in another state."}, "notes": ["A learned potential took the relaxation's first steps, and DFT finished it. No distortion of lower symmetry was looked for, except any that an order of spins or orbitals brings, so the crystal may be unstable against one.", "The hull is built from a list of measured and predicted phases of these elements, in the same method. Most of those were relaxed by a learned potential and then loosely by DFT, which in a few left the potential's cell as it was.", "In our tests the cohesive energies of 22 transition metals missed by 0.4 eV per atom on average, and a compound carries its elements' errors in proportion.", "The states at the Fermi level are averaged over about 0.1 eV.", "A label such as Ca1 counts that element's sites, in the structure's order.", "Our list of phases has no other structure of this formula, so none was compared."], "values": {"formation_energy_eV_per_atom": -0.259, "energy_above_hull_meV_per_atom": 0, "cohesive_energy_eV_per_atom": 4.45, "band_gap_eV": 0.0, "states_at_fermi_level_per_eV_per_atom": 0.27, "unenhanced_sommerfeld_coefficient_mJ_per_K2_per_mol_of_atoms": 0.64, "density_g_per_cm3": 6.46, "volume_Å3_per_atom": 12.57, "magnetic_order": "none", "dimensions_of_bonding": 3, "is_polar": false, "nearest_neighbours_Å": {"Ni–C": 1.94, "Ni–Zn": 2.53, "Ca–Ni": 2.86, "Ca–Zn": 2.97}, "neighbours": {"Ca1": "6 Zn at 2.97 Å, 12 Ni at 3.29 Å and 2 Ca at 3.29 Å", "Ca2": "12 Ni at 2.86 Å, 6 C at 2.97 Å and 2 Ca at 3.29 Å", "Ni": "2 C at 1.94 Å (100° apart), 5 Ni (1 at 2.49 and 4 at 2.57 Å), 2 Zn at 2.53 Å and 4 Ca (2 at 2.86 and 2 at 3.29 Å)", "Zn": "6 Ni at 2.53 Å, 3 Zn at 2.97 Å and 3 Ca at 2.97 Å", "C": "6 Ni at 1.94 Å and 3 Ca at 2.97 Å"}, "lowest_mixture_of_other_formulas": [{"formula": "CaNi3Zn2", "space_group": "P6/mmm", "share_of_atoms": 0.357, "formation_energy_eV_per_atom": -0.251, "structure_is_from": "OQMD"}, {"formula": "CaNiC2", "space_group": "Cc", "share_of_atoms": 0.286, "formation_energy_eV_per_atom": -0.273, "structure_is_from": "our own calculations"}, {"formula": "Ni6Zn2C", "space_group": "Fm-3m", "share_of_atoms": 0.214, "formation_energy_eV_per_atom": -0.172, "structure_is_by_analogy": true}, {"formula": "CaNi3", "space_group": "R-3m", "share_of_atoms": 0.143, "formation_energy_eV_per_atom": -0.115, "structure_is_from": "the Materials Project"}], "energy_above_that_mixture_meV_per_atom": -38}, "structure": {"cell": {"a": 5.144, "c": 6.586}, "sites": [["Ca", "1a", 0, 0, 0], ["Ca", "1b", 0, 0, 0.5], ["Ni", "6i", 0.5, 0, 0.3109], ["Zn", "2c", "1/3", "2/3", 0], ["C", "2d", "1/3", "2/3", 0.5]], "relaxed_in": "r²SCAN", "before_relaxation": {"source": "a calculated one, made by putting other elements into a structure from the Materials Project or the Crystallography Open Database and relaxing it with the learned potential PET-OMat", "space_group": "P6/mmm", "cell": {"a": 5.182, "c": 6.66}, "sites": [["Ca", "1a", 0, 0, 0], ["Ca", "1b", 0, 0, 0.5], ["Ni", "6i", 0.5, 0, 0.3116], ["Zn", "2c", "1/3", "2/3", 0], ["C", "2d", "1/3", "2/3", 0.5]]}}, "notes_on_the_results": {"notes": ["Through its 6 C, Ca2 shares edges with 6 Ca. That count leaves out Ni and Zn.", "The formation energy is relative to fcc Ca, ferromagnetic fcc Ni, hcp Zn and graphite.", "No lower state came from starting with parallel spins.", "It has no gap, as the valence and conduction bands overlap, by at least 0.68 eV."]}, "run_times": {"relaxation_and_ground_state": ["The learned potential PET-OMat, first guess at the structure, which DFT may not use (12 atoms): 8 s on 4 vCPUs (AMD EPYC).", "r²SCAN single point, 5 runs (12 atoms): from 7 s (294 k-points, light settings) to 22 s (800 k-points) on 4 vCPUs (AMD EPYC), summing to 77 s.", "r²SCAN relaxation (12 atoms, 294 k-points, 7 steps): 10 s on 16 vCPUs (AMD EPYC).", "r²SCAN single point with band energies, 2 runs (12 atoms, 384 k-points): 11 s (bands at 146 k-points) and 15 s (bands at 405 k-points) on 16 vCPUs (AMD EPYC).", "r²SCAN single point with band energies, 2 runs (12 atoms, 384 k-points): 9 s (bands at 19 k-points) and 17 s (bands at 10 k-points) on 4 vCPUs (AMD EPYC).", "Together these used 17 vCPU-minutes."]}}